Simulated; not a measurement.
{"formula": "Ti4AuZn5", "space_group": "C2/m", "property": "magnetic ground state among collinear orders", "method": {"name": "r²SCAN", "program": "dft", "known_error": "On metals with no moment on V to Ni or in an f shell in our tests, it told rightly whether a magnet has a net moment or is an antiferromagnet in 4 of 7, gave moments to 7 of 18 that have no magnetic order, and made weak magnets' moments several times too large. Its competing phases and elements may have used any of our builds. Put on one zero, their energies agreed within 0.13 meV per atom in nine of ten, but about one magnetic run in fifty ended in another state."}, "notes": ["The moments are spins alone, and a site's is that within a sphere whose radius is about 0.4 of its atom's shortest bond.", "A label such as Ti1 counts that element's sites, in the structure's order.", "The values with spin–orbit coupling rest on a further run, with no atom moved and the spins started along c. All the others leave it out.", "r²SCAN can give a metal moments that are too large, or that the real one lacks, and can choose the wrong order."], "caution": "Some of these results are doubtful; see the notes after them.", "structure": {"cell": {"a": 16.317, "b": 3.936, "c": 5.604, "beta": 120.75}, "sites": [["Ti", "4i", 0.2039, 0, 0.2984], ["Ti", "4i", 0.3964, 0, 0.0985], ["Au", "2a", 0, 0, 0], ["Zn", "2c", 0, 0, 0.5], ["Zn", "4i", 0.1986, 0, 0.7972], ["Zn", "4i", 0.401, 0, 0.6042]], "relaxed_in": "r²SCAN", "starting_structure": "a calculated one from the Alexandria database"}, "values": {"magnetic_order": "antiferromagnetic", "kind_of_order_is_decided_in_this_method": false, "net_moment_μB_per_formula_unit": 0.0, "site_moments_μB": {"Ti1": [0.8, -0.8], "Ti2": [0.64, -0.64]}, "with_spin_orbit": {"sizes_of_spin_moments_μB": {"Ti": {"from": 0.63, "to": 0.8}}}, "without_it_on_the_same_k_points": {"sizes_of_spin_moments_μB": {"Ti": {"from": 0.64, "to": 0.8}}}, "list_of_orders": [{"order": "the ground state's order (spins opposed in none of the Ti1–Ti1 pairs at 2.78 Å, none of the Ti1–Ti2 pairs at 3.84 Å, all of the Ti2–Ti2 pairs at 4.04 Å and all of the Ti1–Ti2 pairs at 4.95 Å)", "energy_meV_per_magnetic_atom": -3.7}, {"order": "spins opposed in none of the Ti1–Ti1 pairs at 2.78 Å, all of the Ti1–Ti2 pairs at 3.84 Å, half of the Ti2–Ti2 pairs at 4.04 Å and none of the Ti1–Ti2 pairs at 4.95 Å", "energy_meV_per_magnetic_atom": -1.3}, {"order": "spins opposed in none of the Ti1–Ti1 pairs at 2.78 Å, all of the Ti1–Ti2 pairs at 3.84 Å, half of the Ti2–Ti2 pairs at 4.04 Å and all of the Ti1–Ti2 pairs at 4.95 Å", "energy_meV_per_magnetic_atom": -0.1}, {"order": "parallel spins", "energy_meV_per_magnetic_atom": 0}, {"order": "spins opposed in all of the Ti1–Ti1 pairs at 2.78 Å, none of the Ti1–Ti2 pairs at 3.84 Å, half of the Ti2–Ti2 pairs at 4.04 Å and all of the Ti1–Ti2 pairs at 4.95 Å", "energy_meV_per_magnetic_atom": 1.6}]}, "ground_state": {"method": "r²SCAN", "program": "dft", "energy_above_hull_meV_per_atom": 83}, "notes_on_the_results": {"notes": ["By their coarse meshes of k-points, the list's energies can be several meV off.", "The crystal's relaxation moved far from the starting structure.", "The magnetic order is undecided, since the lowest states are too close to rank with confidence. One of them has a net moment of 3.7 μB per formula unit, and the values are for another. Spins are parallel out to 3.95 Å, and opposed in all of the Ti2–Ti2 pairs at 4.02 Å and in all at 4.06 Å.", "This is the lowest state found from 32 collinear starts. The list's distances and energies, per Ti, are from rougher runs with fewer k-points, on the structure relaxed from parallel spins. With the two compared states relaxed and with the full k-points, this state lies 1.7 meV per Ti below parallel spins. The list leaves out further states, from +3.9 up."]}}